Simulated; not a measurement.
{"series": "Binding of L, with a charge of 0, to give Bi(III) with 2 × L, at a net charge of +3", "what_changes": "the ligand L", "about": "These values are gathered from the members' own records, and the series may have further members that aren't given here. A pair of members is compared in the methods that have both. The methods disagree on it if two put it in opposite orders, each by more than any stated margin, and it's otherwise too close to tell if one is within that margin. Signs are counted likewise. A percentage is null where the mean size is within the margin. Agreement between methods doesn't show that they're right.", "quantities": [{"quantity": "log₁₀ K of binding, with 12 outer waters", "methods_and_checks": ["Single points in def2-TZVPD and SMD water, with any CCSD(T) in a local approximation (DLPNO) and near its basis limit, on B3LYP-D4's structures and vibrations of the lowest forms that a learned potential proposed, at 25 °C. Any CCSD(T) has ωB97M-V's outer waters. All methods share their arrangements, which scatter by about 6 kJ/mol a solute, so small differences between members may be chance. Against 553 binding constants that were measured, or follow from measured constants, ωB97M-V's values with 12 outer waters were 2.5 powers of ten off on average (50% of their mean size), with a mean error of +1.8. The other methods' average misses were: PBE0-D3(BJ) 3.3, r²SCAN-D4 2.9, CCSD(T) 2.5 (on 131). Between like-charged cases that differ only in the ion or the ligand, the 2741 changes were off by 67% of their measured mean size, and 92% of the 1754 of a power of ten or more had the right sign. Within one oxidation state, the 2708 changes were off by 67% of their measured mean size, and 92% of the 1736 of a power of ten or more had the right sign. The check of ωB97M-V, whose marks were 2 powers of ten, 50% and 85%, was missed."], "members": [{"member": "1,2,4-triazole, as C₂H₃N₃", "note": "[Bi(C₂H₃N₃)(H₂O)₇]³⁺ + C₂H₃N₃ ⇌ [Bi(C₂H₃N₃)₂(H₂O)₆]³⁺ + H₂O.", "ωB97M-V": 1.5, "PBE0-D3(BJ)": 1.4, "r²SCAN-D4": 1.1}, {"member": "ammonia, as NH₃", "note": "[Bi(NH₃)(H₂O)₇]³⁺ + NH₃ ⇌ [Bi(NH₃)₂(H₂O)₆]³⁺ + H₂O.", "ωB97M-V": 2.5, "PBE0-D3(BJ)": 2.9, "r²SCAN-D4": 1.6, "CCSD(T)": 2.7}, {"member": "ethanolamine, as C₂H₇NO", "note": "[Bi(C₂H₈NO)(OH)(H₂O)₅]³⁺ + C₂H₇NO ⇌ [Bi(C₂H₆NO)(C₂H₈NO)(H₂O)₄]³⁺ + 2 H₂O.", "ωB97M-V": 6.1, "PBE0-D3(BJ)": 7.0, "r²SCAN-D4": 6.1}, {"member": "ethylenediamine, as C₂H₈N₂", "note": "[Bi(C₂H₈N₂)(H₂O)₅]³⁺ + C₂H₈N₂ ⇌ [Bi(C₂H₈N₂)₂(H₂O)₄]³⁺ + H₂O. Its record lists a doubt.", "ωB97M-V": 7.9, "PBE0-D3(BJ)": 8.1, "r²SCAN-D4": 6.7}, {"member": "hydroxylamine, as NH₂OH", "note": "[Bi(NH₂OH)(H₂O)₇]³⁺ + NH₂OH ⇌ [Bi(NH₂OH)₂(H₂O)₆]³⁺ + H₂O.", "ωB97M-V": 3.1, "PBE0-D3(BJ)": 3.3, "r²SCAN-D4": 2.6, "CCSD(T)": 3.3}, {"member": "imidazole, as C₃H₄N₂", "note": "[Bi(C₃H₄N₂)(H₂O)₇]³⁺ + C₃H₄N₂ ⇌ [Bi(C₃H₄N₂)₂(H₂O)₆]³⁺ + H₂O.", "ωB97M-V": 2.6, "PBE0-D3(BJ)": 3.1, "r²SCAN-D4": 1.6}, {"member": "pyrazole, as C₃H₄N₂", "note": "[Bi(C₃H₄N₂)(H₂O)₇]³⁺ + C₃H₄N₂ ⇌ [Bi(C₃H₄N₂)₂(H₂O)₆]³⁺ + H₂O.", "ωB97M-V": 1.5, "PBE0-D3(BJ)": 1.5, "r²SCAN-D4": 1.1}], "agreement": {"margin": 0.5, "all methods": {"on_each_member's_sign": {"agree": 7, "disagree": 0}, "on_each_pair's_order": {"agree": 13, "disagree": 0, "too_close_to_tell": 8}}, "PBE0-D3(BJ) against ωB97M-V": {"on_each_member's_sign": {"agree": 7, "disagree": 0}, "on_each_pair's_order": {"agree": 17, "disagree": 0, "too_close_to_tell": 4}, "mean_difference": 0.3, "mean_absolute_difference_as_percent_of_the_mean_size": 9.1, "mean_absolute_difference_in_changes_between_members_as_percent_of_their_mean_size": 14.5}, "r²SCAN-D4 against ωB97M-V": {"on_each_member's_sign": {"agree": 7, "disagree": 0}, "on_each_pair's_order": {"agree": 14, "disagree": 0, "too_close_to_tell": 7}, "mean_difference": -0.629, "mean_absolute_difference_as_percent_of_the_mean_size": 17.5, "mean_absolute_difference_in_changes_between_members_as_percent_of_their_mean_size": 18.3}, "CCSD(T) against ωB97M-V": {"on_each_member's_sign": {"agree": 2, "disagree": 0}, "on_each_pair's_order": {"agree": 1, "disagree": 0}, "mean_difference": 0.2, "mean_absolute_difference_as_percent_of_the_mean_size": 7.1, "mean_absolute_difference_in_changes_between_members_as_percent_of_their_mean_size": 0.0}}}, {"quantity": "log₁₀ K of binding, with no outer waters", "methods_and_checks": ["Single points in def2-TZVPD and SMD water, with any CCSD(T) in a local approximation (DLPNO) and near its basis limit, on B3LYP-D4's structures and vibrations of the lowest forms that a learned potential proposed, at 25 °C. Each species' form was chosen by ωB97M-V, allowing for outer waters, and so needn't be its lowest without them, or in another method. Against 553 binding constants that were measured, or follow from measured constants, ωB97M-V's values with no outer waters were 9.3 powers of ten off on average (185% of their mean size), with a mean error of +9.3. The other methods' average misses were: PBE0-D3(BJ) 10.0, r²SCAN-D4 10.1, LC-ωPBE-D3(BJ) 10.4, CCSD(T) 9.1 (on 188). Between like-charged cases that differ only in the ion or the ligand, the 2741 changes were off by 121% of their measured mean size, and 93% of the 1754 of a power of ten or more had the right sign. Within one oxidation state, the 2708 changes were off by 120% of their measured mean size, and 93% of the 1736 of a power of ten or more had the right sign. The check of ωB97M-V, whose marks were 2 powers of ten, 50% and 85%, was missed."], "members": [{"member": "1,2,4-triazole, as C₂H₃N₃", "note": "[Bi(C₂H₃N₃)(H₂O)₇]³⁺ + C₂H₃N₃ ⇌ [Bi(C₂H₃N₃)₂(H₂O)₆]³⁺ + H₂O.", "ωB97M-V": -0.2, "PBE0-D3(BJ)": 0.5, "r²SCAN-D4": -0.2, "LC-ωPBE-D3(BJ)": 0.9}, {"member": "ammonia, as NH₃", "note": "[Bi(NH₃)(H₂O)₇]³⁺ + NH₃ ⇌ [Bi(NH₃)₂(H₂O)₆]³⁺ + H₂O.", "ωB97M-V": 4.7, "PBE0-D3(BJ)": 5.7, "r²SCAN-D4": 4.8, "LC-ωPBE-D3(BJ)": 5.6, "CCSD(T)": 4.9}, {"member": "ethanolamine, as C₂H₇NO", "note": "[Bi(C₂H₈NO)(OH)(H₂O)₅]³⁺ + C₂H₇NO ⇌ [Bi(C₂H₆NO)(C₂H₈NO)(H₂O)₄]³⁺ + 2 H₂O.", "ωB97M-V": 8.8, "PBE0-D3(BJ)": 9.8, "r²SCAN-D4": 9.0, "LC-ωPBE-D3(BJ)": 10.4}, {"member": "ethylenediamine, as C₂H₈N₂", "note": "[Bi(C₂H₈N₂)(H₂O)₅]³⁺ + C₂H₈N₂ ⇌ [Bi(C₂H₈N₂)₂(H₂O)₄]³⁺ + H₂O. Its record lists a doubt.", "ωB97M-V": 9.7, "PBE0-D3(BJ)": 11.4, "r²SCAN-D4": 10.1, "LC-ωPBE-D3(BJ)": 11.4}, {"member": "hydroxylamine, as NH₂OH", "note": "[Bi(NH₂OH)(H₂O)₇]³⁺ + NH₂OH ⇌ [Bi(NH₂OH)₂(H₂O)₆]³⁺ + H₂O.", "ωB97M-V": 2.8, "PBE0-D3(BJ)": 3.5, "r²SCAN-D4": 3.6, "LC-ωPBE-D3(BJ)": 3.4, "CCSD(T)": 3.0}, {"member": "imidazole, as C₃H₄N₂", "note": "[Bi(C₃H₄N₂)(H₂O)₇]³⁺ + C₃H₄N₂ ⇌ [Bi(C₃H₄N₂)₂(H₂O)₆]³⁺ + H₂O.", "ωB97M-V": 2.4, "PBE0-D3(BJ)": 2.8, "r²SCAN-D4": 1.8, "LC-ωPBE-D3(BJ)": 3.6}, {"member": "pyrazole, as C₃H₄N₂", "note": "[Bi(C₃H₄N₂)(H₂O)₇]³⁺ + C₃H₄N₂ ⇌ [Bi(C₃H₄N₂)₂(H₂O)₆]³⁺ + H₂O.", "ωB97M-V": -1.1, "PBE0-D3(BJ)": -0.8, "r²SCAN-D4": -1.6, "LC-ωPBE-D3(BJ)": -0.3}], "agreement": {"margin": 0.5, "all methods": {"on_each_member's_sign": {"agree": 5, "disagree": 0, "too_close_to_tell": 2}, "on_each_pair's_order": {"agree": 20, "disagree": 0, "too_close_to_tell": 1}}, "PBE0-D3(BJ) against ωB97M-V": {"on_each_member's_sign": {"agree": 6, "disagree": 0, "too_close_to_tell": 1}, "on_each_pair's_order": {"agree": 20, "disagree": 0, "too_close_to_tell": 1}, "mean_difference": 0.829, "mean_absolute_difference_as_percent_of_the_mean_size": 19.5, "mean_absolute_difference_in_changes_between_members_as_percent_of_their_mean_size": 10.8}, "r²SCAN-D4 against ωB97M-V": {"on_each_member's_sign": {"agree": 6, "disagree": 0, "too_close_to_tell": 1}, "on_each_pair's_order": {"agree": 20, "disagree": 0, "too_close_to_tell": 1}, "mean_difference": 0.0571, "mean_absolute_difference_as_percent_of_the_mean_size": 8.8, "mean_absolute_difference_in_changes_between_members_as_percent_of_their_mean_size": 11.8}, "LC-ωPBE-D3(BJ) against ωB97M-V": {"on_each_member's_sign": {"agree": 5, "disagree": 0, "too_close_to_tell": 2}, "on_each_pair's_order": {"agree": 20, "disagree": 0, "too_close_to_tell": 1}, "mean_difference": 1.13, "mean_absolute_difference_as_percent_of_the_mean_size": 26.6, "mean_absolute_difference_in_changes_between_members_as_percent_of_their_mean_size": 9.9}, "CCSD(T) against ωB97M-V": {"on_each_member's_sign": {"agree": 2, "disagree": 0}, "on_each_pair's_order": {"agree": 1, "disagree": 0}, "mean_difference": 0.2, "mean_absolute_difference_as_percent_of_the_mean_size": 5.3, "mean_absolute_difference_in_changes_between_members_as_percent_of_their_mean_size": 0.0}}}, {"quantity": "the product's shortest bond from the centre to that ligand, in Å", "methods_and_checks": ["B3LYP-D4 in C-PCM water, with no outer waters. Each species' form was chosen by ωB97M-V, allowing for outer waters, and so needn't be its lowest without them, or in another method."], "members": [{"member": "1,2,4-triazole, as C₂H₃N₃", "note": "In [Bi(C₂H₃N₃)₂(H₂O)₆]³⁺.", "B3LYP-D4": 2.475}, {"member": "ammonia, as NH₃", "note": "In [Bi(NH₃)₂(H₂O)₆]³⁺.", "B3LYP-D4": 2.439}, {"member": "ethanolamine, as C₂H₇NO", "note": "In [Bi(C₂H₆NO)(C₂H₈NO)(H₂O)₄]³⁺.", "B3LYP-D4": 2.174}, {"member": "ethylenediamine, as C₂H₈N₂", "note": "In [Bi(C₂H₈N₂)₂(H₂O)₄]³⁺.", "B3LYP-D4": 2.426}, {"member": "hydroxylamine, as NH₂OH", "note": "In [Bi(NH₂OH)₂(H₂O)₆]³⁺.", "B3LYP-D4": 2.272}, {"member": "imidazole, as C₃H₄N₂", "note": "In [Bi(C₃H₄N₂)₂(H₂O)₆]³⁺.", "B3LYP-D4": 2.369}, {"member": "pyrazole, as C₃H₄N₂", "note": "In [Bi(C₃H₄N₂)₂(H₂O)₆]³⁺.", "B3LYP-D4": 2.394}]}]}